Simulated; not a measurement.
{"formula": "MgBr2", "space_group": "P-3m1", "property": "surface energy and band edges", "of": {"face": "(1 0 -1 0)", "termination": "Br, with Mg at 1.11 Å beneath it as cut"}, "method": {"name": "r²SCAN+rVV10 on a slab, with HSE06 for the band edges that are marked so", "program": "dft", "known_error": "In our tests on ten faces, ionisation energies were on average 0.4 eV off in HSE06 and 0.8 in r²SCAN, and up to 1.1 and 1.7 too low (MgO), and seven faces' affinities 0.3 and 0.4 eV off on average, and up to 0.9 and 1.2; the surface energy is untested."}, "notes": ["Layers, chains or molecules can stay where the learned potential left them, with forces under the limit, so the outer atoms' moves are unsure.", "The cut breaks 8.3 Mg–Br (2.67 Å) bonds per nm², for the two new faces together.", "The slab is bare and stoichiometric. A learned potential (PET-OMat) chose its cut and starting positions, from which r²SCAN+rVV10 relaxed it, with its middle held. A reconstruction may have been missed.", "The remaining notes are on the crystal's structure and ground state.", "The gap of a halide in r²SCAN+rVV10 is typically 25 to 35% too narrow, by our tests."], "structure": {"cell": {"a": 3.828, "c": 6.262}, "sites": [["Mg", "1a", 0, 0, 0], ["Br", "2d", "1/3", "2/3", 0.2395]], "relaxed_in": "r²SCAN+rVV10", "starting_structure": "a calculated one from the Materials Project", "slab": {"atoms": 21, "thickness_A": 23.2, "surface_cell": {"a": 3.83, "b": 6.26, "gamma": 90.0}}}, "values": {"surface_energy_J_per_m2": 0.35, "ionisation_energy_eV": 7.8, "electron_affinity_eV": 2.68, "ionisation_energy_hse06_eV": 8.24, "electron_affinity_hse06_eV": 2.67, "gap_at_face_eV": 5.12, "tensile_surface_stress_averaged_over_directions_N_per_m": 0.4, "outer_atoms_move_out_from_slab_middle_A": {"Br": 0.22}}, "ground_state": {"method": "r²SCAN+rVV10", "program": "dft", "energy_above_hull_meV_per_atom": 0, "magnetic_order": "none"}, "run_times": {"this_property": ["The learned potential PET-OMat, first guess at the structure, which DFT may not use (3 atoms): 13 s on 4 vCPUs (AMD EPYC).", "The learned potential PET-OMat, screening and relaxations of candidate slabs, 3 runs (at most 128 atoms): from 20 s (1 face) to 67 s (12 faces) on 16 vCPUs, summing to 2.0 min.", "r²SCAN+rVV10 relaxation in a fixed cell, 2 runs (25 k-points, cell with vacuum, 2 steps): 6 s (6 atoms) and 8 s (9 atoms) on 4 vCPUs (AMD EPYC).", "r²SCAN+rVV10 relaxation in a fixed cell, 4 runs (cell with vacuum): from 7 s (21 atoms, 15 k-points, 2 steps) to 19 s (36 atoms, 10 k-points, 4 steps) on 16 vCPUs, summing to 48 s.", "r²SCAN+rVV10 single point, 9 runs: from 4 s (3 atoms, 144 k-points) to 25 s (27 atoms, 8 k-points, cell with vacuum) on 4 vCPUs (AMD EPYC), summing to 79 s.", "r²SCAN+rVV10 single point, 3 runs (cell with vacuum): from 9 s (27 atoms, 12 k-points) to 18 s (36 atoms, 12 k-points) on 16 vCPUs, summing to 37 s.", "r²SCAN+rVV10 single point with band energies, 3 runs: from 4 s (3 atoms, 75 k-points, bands at 1 k-point) to 10 s (9 atoms, 36 k-points, bands at 16 k-points, cell with vacuum) on 4 vCPUs (AMD EPYC), summing to 18 s.", "r²SCAN+rVV10 single point with band energies, 2 runs (cell with vacuum): 18 s (21 atoms, 24 k-points, bands at 26 k-points) and 39 s (36 atoms, 12 k-points, bands at 24 k-points) on 16 vCPUs (AMD EPYC).", "HSE06 single point (3 atoms, 75 k-points): 5 s on 16 vCPUs (AMD EPYC).", "HSE06 single point, 3 runs (cell with vacuum): from 5 s (6 atoms, 16 k-points) to 59 s (27 atoms, 8 k-points) on 16 vCPUs (AMD EPYC), summing to 78 s.", "Together these used 1.7 vCPU-hours.", "These runs were for 3 cuts of its faces together."]}}